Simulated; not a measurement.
{"material": "amorphous Y₀.₈Nb₀.₂O₁.₇ on GaN", "family": "amorphous insulators on GaN and silicon carbide", "design": {"channel": "GaN", "host": "Y", "guest": "Nb", "share": 0.2, "nitrogen": 0}, "what": "one periodic stack of amorphous Y₀.₈Nb₀.₂O₁.₇ and GaN(0001), with two interfaces", "formula": "Ga120Nb8Y32H18N120O77", "method": "Quenched from the melt with the learned potential PET-MAD, and partly relaxed in r²SCAN with the channel's inner planes held. The barriers use this stack's line-up, HSE06 edges for the channel, and dielectric-dependent PBE0 edges for the vibrating glass. The channel is two mirrored halves, whose backs are capped with hydrogen and face each other across a gap.", "check_against_measurements": {"summary": "Barriers for holes were compared with 18 photoemission values from three groups, mostly of simple oxides on GaN. A change of insulator within one group's values was 0.63 eV off, against 1.03 eV for predicting no change, but among the metal oxides alone it was hardly better than predicting no change. Barriers for electrons failed the same check (1.6 eV off, no better than no change), and oxynitrides, the interface's own dipole and the other properties are unchecked.", "properties": {"barrier for holes": {"bar": "missed, with an error in a change of 0.63 eV, where 0.5 was allowed and predicting no change gives 1.03", "least_change_taken_as_resolved": "0.65 eV"}}, "failed": {"barrier for electrons": "an error in a change of 1.63 eV, against a bar of 0.50 and 1.60 for predicting no change"}}, "known_limit": "Against 12 measured cases on GaN and SiC, ten of this method's conduction edges were within about 0.8 eV, as often high as low. MgO's was about 3 eV too low, and that of an oxide of Al and Ti 1.5 eV too high. So a change in the barrier for electrons between insulators was no better than predicting none.", "caveats": ["By our own rule, a cell is partly crystallised if its cations' strongest Bragg peak is over half a perfect crystal's. Glassy ones have 0.15 to 0.4 of it, and some lie between.", "The hybrid's gaps of these glasses can miss those of real films by about 2 eV either way. Silica's is 9.9 eV against a measured 8.9 (Afanas'ev and Stesmans, 2000), and MgO's barriers on GaN are 2.3 eV for holes and 0.1 for electrons, against a measured 1.2 and 2.8 (Supardan and colleagues, 2019)."], "quench_ps": 13.8, "partly_crystallised": false, "strongest_bragg_peak_of_the_cations": 0.337, "barriers_ev": {"electrons": 0.951, "holes": 1.498}, "r2scan_gap_at_one_k_point_ev": 2.416, "largest_force_left_ev_angstrom": 0.051, "structure_from_learned_potential": {"lattice_angstrom": [[9.567, 5.524, 0.0], [-9.567, 5.524, 0.0], [0.0, 0.0, 47.187]], "sites_fractional": [["Ga", 0.0047, 0.505, 0.5939], ["Ga", 0.1671, 0.8381, 0.5969], ["Ga", 0.998, 0.0032, 0.5978], ["Ga", 0.1601, 0.3331, 0.5956], ["Ga", 0.3387, 0.678, 0.5958], ["Ga", 0.335, 0.1762, 0.5924], ["Ga", 0.4981, 0.5035, 0.5952], ["Ga", 0.6727, 0.8312, 0.5924], ["Ga", 0.501, 0.009, 0.5893], ["Ga", 0.6696, 0.3396, 0.5953], ["Ga", 0.832, 0.6623, 0.5953], ["Ga", 0.823, 0.1605, 0.5943], ["N", 0.171, 0.6757, 0.5818], ["N", 0.3282, 0.0028, 0.5804], ["N", 0.1639, 0.1685, 0.5818], ["N", 0.3284, 0.5038, 0.582], ["N", 0.5057, 0.8406, 0.5806], ["N", 0.5036, 0.3394, 0.5806], ["N", 0.6672, 0.6623, 0.58], ["N", 0.836, 0.0011, 0.5801], ["N", 0.6676, 0.1755, 0.5795], ["N", 0.8367, 0.5015, 0.5805], ["N", 0.0003, 0.8359, 0.5834], ["N", 0.9937, 0.3318, 0.5815], ["Ga", 0.1676, 0.6684, 0.54], ["Ga", 0.331, 0.9996, 0.5391], ["Ga", 0.1651, 0.1665, 0.5401], ["Ga", 0.3325, 0.5003, 0.5404], ["Ga", 0.5007, 0.8331, 0.5392], ["Ga", 0.5015, 0.3348, 0.5396], ["Ga", 0.6669, 0.6652, 0.5393], ["Ga", 0.8344, 0.0003, 0.5394], ["Ga", 0.6683, 0.1693, 0.5387], ["Ga", 0.8335, 0.5002, 0.5396], ["Ga", 1.0, 0.834, 0.5409], ["Ga", 0.9992, 0.333, 0.54], ["N", 0.0, 0.5, 0.526], ["N", 0.1667, 0.8333, 0.526], ["N", 0.0, 0.0, 0.526], ["N", 0.1667, 0.3333, 0.526], ["N", 0.3333, 0.6667, 0.526], ["N", 0.3333, 0.1667, 0.526], ["N", 0.5, 0.5, 0.526], ["N", 0.6667, 0.8333, 0.526], ["N", 0.5, 0.0, 0.526], ["N", 0.6667, 0.3333, 0.526], ["N", 0.8333, 0.6667, 0.526], ["N", 0.8333, 0.1667, 0.526], ["Ga", 0.0, 0.5, 0.4845], ["Ga", 0.1667, 0.8333, 0.4845], ["Ga", 0.0, 0.0, 0.4845], ["Ga", 0.1667, 0.3333, 0.4845], ["Ga", 0.3333, 0.6667, 0.4845], ["Ga", 0.3333, 0.1667, 0.4845], ["Ga", 0.5, 0.5, 0.4845], ["Ga", 0.6667, 0.8333, 0.4845], ["Ga", 0.5, 0.0, 0.4845], ["Ga", 0.6667, 0.3333, 0.4845], ["Ga", 0.8333, 0.6667, 0.4845], ["Ga", 0.8333, 0.1667, 0.4845], ["N", 0.1667, 0.6667, 0.471], ["N", 0.3333, 1.0, 0.471], ["N", 0.1667, 0.1667, 0.471], ["N", 0.3333, 0.5, 0.471], ["N", 0.5, 0.8333, 0.471], ["N", 0.5, 0.3333, 0.471], ["N", 0.6667, 0.6667, 0.471], ["N", 0.8333, 1.0, 0.471], ["N", 0.6667, 0.1667, 0.471], ["N", 0.8333, 0.5, 0.471], ["N", 0.0, 0.8333, 0.471], ["N", 1.0, 0.3333, 0.471], ["Ga", 0.1667, 0.6667, 0.4295], ["Ga", 0.3333, 1.0, 0.4295], ["Ga", 0.1667, 0.1667, 0.4295], ["Ga", 0.3333, 0.5, 0.4295], ["Ga", 0.5, 0.8333, 0.4295], ["Ga", 0.5, 0.3333, 0.4295], ["Ga", 0.6667, 0.6667, 0.4295], ["Ga", 0.8333, 1.0, 0.4295], ["Ga", 0.6667, 0.1667, 0.4295], ["Ga", 0.8333, 0.5, 0.4295], ["Ga", 0.0, 0.8333, 0.4295], ["Ga", 1.0, 0.3333, 0.4295], ["N", 0.0, 0.5, 0.4159], ["N", 0.1667, 0.8333, 0.4159], ["N", 0.0, 0.0, 0.4159], ["N", 0.1667, 0.3333, 0.4159], ["N", 0.3333, 0.6667, 0.4159], ["N", 0.3333, 0.1667, 0.4159], ["N", 0.5, 0.5, 0.4159], ["N", 0.6667, 0.8333, 0.4159], ["N", 0.5, 0.0, 0.4159], ["N", 0.6667, 0.3333, 0.4159], ["N", 0.8333, 0.6667, 0.4159], ["N", 0.8333, 0.1667, 0.4159], ["Ga", 0.0, 0.5, 0.3744], ["Ga", 0.1667, 0.8333, 0.3744], ["Ga", 0.0, 0.0, 0.3744], ["Ga", 0.1667, 0.3333, 0.3744], ["Ga", 0.3333, 0.6667, 0.3744], ["Ga", 0.3333, 0.1667, 0.3744], ["Ga", 0.5, 0.5, 0.3744], ["Ga", 0.6667, 0.8333, 0.3744], ["Ga", 0.5, 0.0, 0.3744], ["Ga", 0.6667, 0.3333, 0.3744], ["Ga", 0.8333, 0.6667, 0.3744], ["Ga", 0.8333, 0.1667, 0.3744], ["N", 0.1667, 0.6667, 0.3609], ["N", 0.3333, 1.0, 0.3609], ["N", 0.1667, 0.1667, 0.3609], ["N", 0.3333, 0.5, 0.3609], ["N", 0.5, 0.8333, 0.3609], ["N", 0.5, 0.3333, 0.3609], ["N", 0.6667, 0.6667, 0.3609], ["N", 0.8333, 1.0, 0.3609], ["N", 0.6667, 0.1667, 0.3609], ["N", 0.8333, 0.5, 0.3609], ["N", 0.0, 0.8333, 0.3609], ["N", 1.0, 0.3333, 0.3609], ["H", 0.3333, 1.0, 0.3393], ["H", 0.1667, 0.1667, 0.3393], ["H", 0.3333, 0.5, 0.3393], ["H", 0.5, 0.8333, 0.3393], ["H", 0.6667, 0.6667, 0.3393], ["H", 0.6667, 0.1667, 0.3393], ["H", 0.8333, 0.5, 0.3393], ["H", 0.0, 0.8333, 0.3393], ["H", 1.0, 0.3333, 0.3393], ["Ga", 0.9996, 0.4991, 0.9998], ["Ga", 0.1644, 0.8375, 0.9996], ["Ga", 0.9978, 0.0027, 0.9983], ["Ga", 0.1705, 0.3366, 0.0013], ["Ga", 0.3326, 0.669, 0.9968], ["Ga", 0.33, 0.1677, 0.9971], ["Ga", 0.5002, 0.5011, 0.0007], ["Ga", 0.6671, 0.8363, 0.9977], ["Ga", 0.4957, 0.9988, 0.9999], ["Ga", 0.665, 0.3329, 0.0075], ["Ga", 0.834, 0.6683, 0.0002], ["Ga", 0.8314, 0.1652, 0.0011], ["N", 0.1664, 0.6687, 0.0123], ["N", 0.3314, 0.0035, 0.0131], ["N", 0.1673, 0.1678, 0.0133], ["N", 0.3359, 0.5067, 0.0136], ["N", 0.4984, 0.8327, 0.0124], ["N", 0.4965, 0.3311, 0.0138], ["N", 0.6672, 0.6697, 0.0132], ["N", 0.8302, 0.999, 0.0138], ["N", 0.6634, 0.165, 0.0145], ["N", 0.8335, 0.4998, 0.0142], ["N", 0.9983, 0.8359, 0.0136], ["N", 0.9999, 0.3336, 0.0138], ["Ga", 0.1679, 0.6676, 0.0541], ["Ga", 0.333, 0.0009, 0.0544], ["Ga", 0.1667, 0.1661, 0.0545], ["Ga", 0.3337, 0.5019, 0.0548], ["Ga", 0.4998, 0.8323, 0.054], ["Ga", 0.497, 0.3323, 0.0556], ["Ga", 0.667, 0.668, 0.0545], ["Ga", 0.833, 0.9988, 0.0547], ["Ga", 0.6662, 0.1645, 0.056], ["Ga", 0.8353, 0.5018, 0.0559], ["Ga", 0.0003, 0.8345, 0.0546], ["Ga", 0.0002, 0.3334, 0.055], ["N", 0.0, 0.5, 0.0686], ["N", 0.1667, 0.8333, 0.0686], ["N", 0.0, 0.0, 0.0686], ["N", 0.1667, 0.3333, 0.0686], ["N", 0.3333, 0.6667, 0.0686], ["N", 0.3333, 0.1667, 0.0686], ["N", 0.5, 0.5, 0.0686], ["N", 0.6667, 0.8333, 0.0686], ["N", 0.5, 0.0, 0.0686], ["N", 0.6667, 0.3333, 0.0686], ["N", 0.8333, 0.6667, 0.0686], ["N", 0.8333, 0.1667, 0.0686], ["Ga", 0.0, 0.5, 0.1101], ["Ga", 0.1667, 0.8333, 0.1101], ["Ga", 0.0, 0.0, 0.1101], ["Ga", 0.1667, 0.3333, 0.1101], ["Ga", 0.3333, 0.6667, 0.1101], ["Ga", 0.3333, 0.1667, 0.1101], ["Ga", 0.5, 0.5, 0.1101], ["Ga", 0.6667, 0.8333, 0.1101], ["Ga", 0.5, 0.0, 0.1101], ["Ga", 0.6667, 0.3333, 0.1101], ["Ga", 0.8333, 0.6667, 0.1101], ["Ga", 0.8333, 0.1667, 0.1101], ["N", 0.1667, 0.6667, 0.1236], ["N", 0.3333, 1.0, 0.1236], ["N", 0.1667, 0.1667, 0.1236], ["N", 0.3333, 0.5, 0.1236], ["N", 0.5, 0.8333, 0.1236], ["N", 0.5, 0.3333, 0.1236], ["N", 0.6667, 0.6667, 0.1236], ["N", 0.8333, 1.0, 0.1236], ["N", 0.6667, 0.1667, 0.1236], ["N", 0.8333, 0.5, 0.1236], ["N", 0.0, 0.8333, 0.1236], ["N", 1.0, 0.3333, 0.1236], ["Ga", 0.1667, 0.6667, 0.1651], ["Ga", 0.3333, 1.0, 0.1651], ["Ga", 0.1667, 0.1667, 0.1651], ["Ga", 0.3333, 0.5, 0.1651], ["Ga", 0.5, 0.8333, 0.1651], ["Ga", 0.5, 0.3333, 0.1651], ["Ga", 0.6667, 0.6667, 0.1651], ["Ga", 0.8333, 1.0, 0.1651], ["Ga", 0.6667, 0.1667, 0.1651], ["Ga", 0.8333, 0.5, 0.1651], ["Ga", 0.0, 0.8333, 0.1651], ["Ga", 1.0, 0.3333, 0.1651], ["N", 0.0, 0.5, 0.1787], ["N", 0.1667, 0.8333, 0.1787], ["N", 0.0, 0.0, 0.1787], ["N", 0.1667, 0.3333, 0.1787], ["N", 0.3333, 0.6667, 0.1787], ["N", 0.3333, 0.1667, 0.1787], ["N", 0.5, 0.5, 0.1787], ["N", 0.6667, 0.8333, 0.1787], ["N", 0.5, 0.0, 0.1787], ["N", 0.6667, 0.3333, 0.1787], ["N", 0.8333, 0.6667, 0.1787], ["N", 0.8333, 0.1667, 0.1787], ["Ga", 0.0, 0.5, 0.2202], ["Ga", 0.1667, 0.8333, 0.2202], ["Ga", 0.0, 0.0, 0.2202], ["Ga", 0.1667, 0.3333, 0.2202], ["Ga", 0.3333, 0.6667, 0.2202], ["Ga", 0.3333, 0.1667, 0.2202], ["Ga", 0.5, 0.5, 0.2202], ["Ga", 0.6667, 0.8333, 0.2202], ["Ga", 0.5, 0.0, 0.2202], ["Ga", 0.6667, 0.3333, 0.2202], ["Ga", 0.8333, 0.6667, 0.2202], ["Ga", 0.8333, 0.1667, 0.2202], ["N", 0.1667, 0.6667, 0.2337], ["N", 0.3333, 1.0, 0.2337], ["N", 0.1667, 0.1667, 0.2337], ["N", 0.3333, 0.5, 0.2337], ["N", 0.5, 0.8333, 0.2337], ["N", 0.5, 0.3333, 0.2337], ["N", 0.6667, 0.6667, 0.2337], ["N", 0.8333, 1.0, 0.2337], ["N", 0.6667, 0.1667, 0.2337], ["N", 0.8333, 0.5, 0.2337], ["N", 0.0, 0.8333, 0.2337], ["N", 1.0, 0.3333, 0.2337], ["H", 0.3333, 1.0, 0.2553], ["H", 0.1667, 0.1667, 0.2553], ["H", 0.3333, 0.5, 0.2553], ["H", 0.5, 0.8333, 0.2553], ["H", 0.6667, 0.6667, 0.2553], ["H", 0.6667, 0.1667, 0.2553], ["H", 0.8333, 0.5, 0.2553], ["H", 0.0, 0.8333, 0.2553], ["H", 1.0, 0.3333, 0.2553], ["Y", 0.8274, 0.8045, 0.6588], ["Y", 0.2021, 0.7412, 0.6821], ["Y", 0.5677, 0.4932, 0.8347], ["O", 0.7256, 0.4196, 0.6921], ["Y", 0.6622, 0.6519, 0.9378], ["O", 0.2003, 0.8785, 0.6393], ["Y", 0.9399, 0.6873, 0.8035], ["Y", 0.542, 0.3501, 0.7683], ["Y", 0.0781, 0.9219, 0.7448], ["O", 0.8843, 0.8634, 0.8145], ["O", 0.2643, 0.7977, 0.9053], ["O", 0.2116, 0.8806, 0.7174], ["O", 0.98, 0.0025, 0.6367], ["O", 0.4199, 0.9352, 0.6788], ["O", 0.1861, 0.004, 0.8953], ["O", 0.9354, 0.361, 0.8546], ["Y", 0.5749, 0.9072, 0.65], ["O", 0.8366, 0.1904, 0.9065], ["O", 0.1167, 0.3027, 0.7836], ["O", 0.8177, 0.1711, 0.9628], ["O", 0.0935, 0.1637, 0.8326], ["O", 0.3594, 0.1903, 0.6318], ["O", 0.8991, 0.3418, 0.672], ["O", 0.9652, 0.6415, 0.6834], ["Y", 0.8084, 0.2866, 0.7151], ["O", 0.8869, 0.7588, 0.9093], ["Y", 0.7972, 0.619, 0.7167], ["O", 0.4155, 0.1655, 0.6842], ["Y", 0.7243, 0.8583, 0.8436], ["O", 0.6738, 0.0556, 0.7272], ["O", 0.1863, 0.5261, 0.9008], ["O", 0.6129, 0.2403, 0.741], ["O", 0.3322, 0.1772, 0.9574], ["Y", 0.3046, 0.5046, 0.6552], ["Y", 0.7684, 0.3227, 0.8226], ["O", 0.2173, 0.4963, 0.826], ["Y", 0.3318, 0.0036, 0.9339], ["O", 0.6432, 0.134, 0.8529], ["Y", 0.9471, 0.1691, 0.6587], ["O", 0.9703, 0.4356, 0.7435], ["O", 0.1604, 0.8489, 0.9606], ["Nb", 0.3523, 0.6793, 0.9172], ["O", 0.6531, 0.6314, 0.6872], ["Nb", 0.8654, 0.4845, 0.6568], ["O", 0.3621, 0.7101, 0.6344], ["O", 0.6638, 0.8353, 0.958], ["O", 0.9946, 0.7185, 0.8512], ["Nb", 0.8129, 0.6054, 0.8827], ["O", 0.8355, 0.6529, 0.9619], ["O", 0.3293, 0.6802, 0.9564], ["Nb", 0.2477, 0.3454, 0.8215], ["Nb", 0.3651, 0.045, 0.6511], ["Nb", 0.0623, 0.4433, 0.7766], ["O", 0.9924, 0.5203, 0.8042], ["Y", 0.4788, 0.6064, 0.7153], ["O", 0.7045, 0.9495, 0.8003], ["Y", 0.0026, 0.3196, 0.94], ["O", 0.0217, 0.5353, 0.633], ["O", 0.5582, 0.6755, 0.8134], ["O", 0.9901, 0.0188, 0.9607], ["O", 0.9068, 0.8672, 0.7074], ["O", 0.1883, 0.3602, 0.9629], ["Nb", 0.3389, 0.0206, 0.7955], ["O", 0.5016, 0.0403, 0.6285], ["Y", 0.3306, 0.3532, 0.9338], ["Y", 0.4349, 0.9604, 0.8703], ["O", 0.4937, 0.0018, 0.9613], ["O", 0.5215, 0.8441, 0.8993], ["Y", 0.3764, 0.7057, 0.806], ["O", 0.7104, 0.4975, 0.7999], ["Y", 0.0122, 0.6686, 0.9372], ["O", 0.6426, 0.8131, 0.7379], ["O", 0.7162, 0.4345, 0.8556], ["O", 0.7051, 0.6724, 0.8614], ["Y", 0.9376, 0.0938, 0.7953], ["O", 0.3765, 0.4216, 0.6896], ["O", 0.5074, 0.4847, 0.9626], ["O", 0.1412, 0.8871, 0.79], ["O", 0.5288, 0.1086, 0.9072], ["O", 0.9942, 0.4938, 0.9606], ["O", 0.9136, 0.9899, 0.7557], ["O", 0.9318, 0.163, 0.7086], ["O", 0.1304, 0.3252, 0.6345], ["Y", 0.0123, 0.9972, 0.9184], ["O", 0.3206, 0.7698, 0.8436], ["Y", 0.6418, 0.0734, 0.7735], ["O", 0.9107, 0.9891, 0.8722], ["Y", 0.6554, 0.0114, 0.9346], ["O", 0.5432, 0.1819, 0.7979], ["O", 0.2402, 0.5888, 0.7696], ["Y", 0.4335, 0.051, 0.7192], ["O", 0.398, 0.3735, 0.7987], ["O", 0.1126, 0.2311, 0.9105], ["O", 0.7735, 0.1066, 0.6313], ["O", 0.9357, 0.5376, 0.8961], ["O", 0.3194, 0.6407, 0.6926], ["Nb", 0.8065, 0.9738, 0.7185], ["Y", 0.5311, 0.3947, 0.667], ["O", 0.838, 0.6426, 0.6342], ["Y", 0.7148, 0.7557, 0.7754], ["O", 0.3535, 0.3763, 0.8536], ["Y", 0.7171, 0.2826, 0.889], ["O", 0.8482, 0.2361, 0.7887], ["O", 0.601, 0.547, 0.7461], ["O", 0.6689, 0.8003, 0.6304], ["O", 0.7467, 0.9439, 0.6796], ["O", 0.6732, 0.4869, 0.9075], ["O", 0.4146, 0.9095, 0.7832], ["O", 0.3098, 0.0352, 0.8347], ["O", 0.3258, 0.1094, 0.7607], ["Y", 0.1102, 0.5904, 0.8622], ["O", 0.6911, 0.3658, 0.635], ["Y", 0.0916, 0.9562, 0.8528], ["Y", 0.9923, 0.218, 0.8737], ["O", 0.4484, 0.5753, 0.9149], ["O", 0.4707, 0.4885, 0.6332], ["O", 0.8963, 0.7236, 0.7587]]}, "structure_after_r2scan": {"lattice_angstrom": [[9.567, 5.524, 0.0], [-9.567, 5.524, 0.0], [0.0, 0.0, 47.187]], "sites_fractional": [["Ga", 0.0046, 0.5019, 0.5941], ["Ga", 0.1669, 0.8352, 0.5967], ["Ga", 0.9978, 0.9991, 0.5978], ["Ga", 0.1595, 0.3293, 0.5956], ["Ga", 0.3382, 0.6748, 0.596], ["Ga", 0.3356, 0.1732, 0.5928], ["Ga", 0.499, 0.5006, 0.5952], ["Ga", 0.6732, 0.8282, 0.5925], ["Ga", 0.501, 0.0065, 0.5896], ["Ga", 0.6705, 0.3367, 0.5953], ["Ga", 0.8324, 0.6587, 0.5956], ["Ga", 0.8232, 0.1569, 0.5948], ["N", 0.1707, 0.6725, 0.5819], ["N", 0.3286, 0.0004, 0.5805], ["N", 0.1644, 0.1654, 0.5819], ["N", 0.3289, 0.501, 0.5823], ["N", 0.5058, 0.838, 0.5809], ["N", 0.5042, 0.3364, 0.5809], ["N", 0.6678, 0.6594, 0.5801], ["N", 0.8363, 0.9984, 0.5802], ["N", 0.6679, 0.1724, 0.5797], ["N", 0.8372, 0.4986, 0.5805], ["N", 0.9999, 0.8325, 0.5833], ["N", 0.9936, 0.3289, 0.5817], ["Ga", 0.1675, 0.6681, 0.5401], ["Ga", 0.3311, 0.9994, 0.5391], ["Ga", 0.1652, 0.1661, 0.5402], ["Ga", 0.3325, 0.5, 0.5405], ["Ga", 0.5007, 0.8329, 0.5393], ["Ga", 0.5015, 0.3345, 0.5397], ["Ga", 0.667, 0.6649, 0.5394], ["Ga", 0.8345, 0.0002, 0.5395], ["Ga", 0.6685, 0.1691, 0.5389], ["Ga", 0.8336, 0.4999, 0.5397], ["Ga", 0.9999, 0.8335, 0.5409], ["Ga", 0.999, 0.3326, 0.5401], ["N", 0.0, 0.5, 0.526], ["N", 0.1667, 0.8333, 0.526], ["N", 0.0, 0.0, 0.526], ["N", 0.1667, 0.3333, 0.526], ["N", 0.3333, 0.6667, 0.526], ["N", 0.3333, 0.1667, 0.526], ["N", 0.5, 0.5, 0.526], ["N", 0.6667, 0.8333, 0.526], ["N", 0.5, 0.0, 0.526], ["N", 0.6667, 0.3333, 0.526], ["N", 0.8333, 0.6667, 0.526], ["N", 0.8333, 0.1667, 0.526], ["Ga", 0.0, 0.5, 0.4845], ["Ga", 0.1667, 0.8333, 0.4845], ["Ga", 0.0, 0.0, 0.4845], ["Ga", 0.1667, 0.3333, 0.4845], ["Ga", 0.3333, 0.6667, 0.4845], ["Ga", 0.3333, 0.1667, 0.4845], ["Ga", 0.5, 0.5, 0.4845], ["Ga", 0.6667, 0.8333, 0.4845], ["Ga", 0.5, 0.0, 0.4845], ["Ga", 0.6667, 0.3333, 0.4845], ["Ga", 0.8333, 0.6667, 0.4845], ["Ga", 0.8333, 0.1667, 0.4845], ["N", 0.1667, 0.6667, 0.471], ["N", 0.3333, 1.0, 0.471], ["N", 0.1667, 0.1667, 0.471], ["N", 0.3333, 0.5, 0.471], ["N", 0.5, 0.8333, 0.471], ["N", 0.5, 0.3333, 0.471], ["N", 0.6667, 0.6667, 0.471], ["N", 0.8333, 1.0, 0.471], ["N", 0.6667, 0.1667, 0.471], ["N", 0.8333, 0.5, 0.471], ["N", 0.0, 0.8333, 0.471], ["N", 1.0, 0.3333, 0.471], ["Ga", 0.1667, 0.6667, 0.4295], ["Ga", 0.3333, 1.0, 0.4295], ["Ga", 0.1667, 0.1667, 0.4295], ["Ga", 0.3333, 0.5, 0.4295], ["Ga", 0.5, 0.8333, 0.4295], ["Ga", 0.5, 0.3333, 0.4295], ["Ga", 0.6667, 0.6667, 0.4295], ["Ga", 0.8333, 1.0, 0.4295], ["Ga", 0.6667, 0.1667, 0.4295], ["Ga", 0.8333, 0.5, 0.4295], ["Ga", 0.0, 0.8333, 0.4295], ["Ga", 1.0, 0.3333, 0.4295], ["N", 0.0, 0.5, 0.4159], ["N", 0.1667, 0.8333, 0.4159], ["N", 0.0, 0.0, 0.4159], ["N", 0.1667, 0.3333, 0.4159], ["N", 0.3333, 0.6667, 0.4159], ["N", 0.3333, 0.1667, 0.4159], ["N", 0.5, 0.5, 0.4159], ["N", 0.6667, 0.8333, 0.4159], ["N", 0.5, 0.0, 0.4159], ["N", 0.6667, 0.3333, 0.4159], ["N", 0.8333, 0.6667, 0.4159], ["N", 0.8333, 0.1667, 0.4159], ["Ga", 0.0, 0.5, 0.3744], ["Ga", 0.1667, 0.8333, 0.3744], ["Ga", 0.0, 0.0, 0.3744], ["Ga", 0.1667, 0.3333, 0.3744], ["Ga", 0.3333, 0.6667, 0.3744], ["Ga", 0.3333, 0.1667, 0.3744], ["Ga", 0.5, 0.5, 0.3744], ["Ga", 0.6667, 0.8333, 0.3744], ["Ga", 0.5, 0.0, 0.3744], ["Ga", 0.6667, 0.3333, 0.3744], ["Ga", 0.8333, 0.6667, 0.3744], ["Ga", 0.8333, 0.1667, 0.3744], ["N", 0.1667, 0.6667, 0.3609], ["N", 0.3333, 1.0, 0.3609], ["N", 0.1667, 0.1667, 0.3609], ["N", 0.3333, 0.5, 0.3609], ["N", 0.5, 0.8333, 0.3609], ["N", 0.5, 0.3333, 0.3609], ["N", 0.6667, 0.6667, 0.3609], ["N", 0.8333, 1.0, 0.3609], ["N", 0.6667, 0.1667, 0.3609], ["N", 0.8333, 0.5, 0.3609], ["N", 0.0, 0.8333, 0.3609], ["N", 1.0, 0.3333, 0.3609], ["H", 0.3333, 1.0, 0.3393], ["H", 0.1667, 0.1667, 0.3393], ["H", 0.3333, 0.5, 0.3393], ["H", 0.5, 0.8333, 0.3393], ["H", 0.6667, 0.6667, 0.3393], ["H", 0.6667, 0.1667, 0.3393], ["H", 0.8333, 0.5, 0.3393], ["H", 0.0, 0.8333, 0.3393], ["H", 1.0, 0.3333, 0.3393], ["Ga", 0.0005, 0.4982, 0.0002], ["Ga", 0.165, 0.8344, 0.9999], ["Ga", 0.9996, 0.0, 0.999], ["Ga", 0.1688, 0.3346, 0.001], ["Ga", 0.3341, 0.6678, 0.9973], ["Ga", 0.3304, 0.1662, 0.9973], ["Ga", 0.4995, 0.4987, 0.0005], ["Ga", 0.6687, 0.8347, 0.9974], ["Ga", 0.4963, 0.9981, 0.9999], ["Ga", 0.6661, 0.3326, 0.0072], ["Ga", 0.8336, 0.6668, 0.0004], ["Ga", 0.8332, 0.1646, 0.0006], ["N", 0.1683, 0.6669, 0.0127], ["N", 0.3318, 0.0019, 0.0131], ["N", 0.1681, 0.1672, 0.0134], ["N", 0.3351, 0.5041, 0.0134], ["N", 0.5004, 0.8322, 0.0123], ["N", 0.4971, 0.3299, 0.0138], ["N", 0.6664, 0.6678, 0.0131], ["N", 0.8317, 0.9979, 0.0135], ["N", 0.6649, 0.1645, 0.0141], ["N", 0.8343, 0.4993, 0.0144], ["N", 0.9991, 0.8329, 0.0139], ["N", 1.0, 0.3325, 0.0139], ["Ga", 0.168, 0.6673, 0.0543], ["Ga", 0.3329, 0.0007, 0.0544], ["Ga", 0.1667, 0.1662, 0.0545], ["Ga", 0.3334, 0.5014, 0.0546], ["Ga", 0.5002, 0.8323, 0.054], ["Ga", 0.4972, 0.3323, 0.0555], ["Ga", 0.6668, 0.6679, 0.0544], ["Ga", 0.833, 0.9987, 0.0545], ["Ga", 0.6664, 0.1645, 0.0557], ["Ga", 0.8353, 0.5018, 0.0559], ["Ga", 0.0003, 0.834, 0.0548], ["Ga", 0.0002, 0.3332, 0.055], ["N", 0.0, 0.5, 0.0686], ["N", 0.1667, 0.8333, 0.0686], ["N", 0.0, 0.0, 0.0686], ["N", 0.1667, 0.3333, 0.0686], ["N", 0.3333, 0.6667, 0.0686], ["N", 0.3333, 0.1667, 0.0686], ["N", 0.5, 0.5, 0.0686], ["N", 0.6667, 0.8333, 0.0686], ["N", 0.5, 0.0, 0.0686], ["N", 0.6667, 0.3333, 0.0686], ["N", 0.8333, 0.6667, 0.0686], ["N", 0.8333, 0.1667, 0.0686], ["Ga", 0.0, 0.5, 0.1101], ["Ga", 0.1667, 0.8333, 0.1101], ["Ga", 0.0, 0.0, 0.1101], ["Ga", 0.1667, 0.3333, 0.1101], ["Ga", 0.3333, 0.6667, 0.1101], ["Ga", 0.3333, 0.1667, 0.1101], ["Ga", 0.5, 0.5, 0.1101], ["Ga", 0.6667, 0.8333, 0.1101], ["Ga", 0.5, 0.0, 0.1101], ["Ga", 0.6667, 0.3333, 0.1101], ["Ga", 0.8333, 0.6667, 0.1101], ["Ga", 0.8333, 0.1667, 0.1101], ["N", 0.1667, 0.6667, 0.1236], ["N", 0.3333, 1.0, 0.1236], ["N", 0.1667, 0.1667, 0.1236], ["N", 0.3333, 0.5, 0.1236], ["N", 0.5, 0.8333, 0.1236], ["N", 0.5, 0.3333, 0.1236], ["N", 0.6667, 0.6667, 0.1236], ["N", 0.8333, 1.0, 0.1236], ["N", 0.6667, 0.1667, 0.1236], ["N", 0.8333, 0.5, 0.1236], ["N", 0.0, 0.8333, 0.1236], ["N", 1.0, 0.3333, 0.1236], ["Ga", 0.1667, 0.6667, 0.1651], ["Ga", 0.3333, 1.0, 0.1651], ["Ga", 0.1667, 0.1667, 0.1651], ["Ga", 0.3333, 0.5, 0.1651], ["Ga", 0.5, 0.8333, 0.1651], ["Ga", 0.5, 0.3333, 0.1651], ["Ga", 0.6667, 0.6667, 0.1651], ["Ga", 0.8333, 1.0, 0.1651], ["Ga", 0.6667, 0.1667, 0.1651], ["Ga", 0.8333, 0.5, 0.1651], ["Ga", 0.0, 0.8333, 0.1651], ["Ga", 1.0, 0.3333, 0.1651], ["N", 0.0, 0.5, 0.1787], ["N", 0.1667, 0.8333, 0.1787], ["N", 0.0, 0.0, 0.1787], ["N", 0.1667, 0.3333, 0.1787], ["N", 0.3333, 0.6667, 0.1787], ["N", 0.3333, 0.1667, 0.1787], ["N", 0.5, 0.5, 0.1787], ["N", 0.6667, 0.8333, 0.1787], ["N", 0.5, 0.0, 0.1787], ["N", 0.6667, 0.3333, 0.1787], ["N", 0.8333, 0.6667, 0.1787], ["N", 0.8333, 0.1667, 0.1787], ["Ga", 0.0, 0.5, 0.2202], ["Ga", 0.1667, 0.8333, 0.2202], ["Ga", 0.0, 0.0, 0.2202], ["Ga", 0.1667, 0.3333, 0.2202], ["Ga", 0.3333, 0.6667, 0.2202], ["Ga", 0.3333, 0.1667, 0.2202], ["Ga", 0.5, 0.5, 0.2202], ["Ga", 0.6667, 0.8333, 0.2202], ["Ga", 0.5, 0.0, 0.2202], ["Ga", 0.6667, 0.3333, 0.2202], ["Ga", 0.8333, 0.6667, 0.2202], ["Ga", 0.8333, 0.1667, 0.2202], ["N", 0.1667, 0.6667, 0.2337], ["N", 0.3333, 1.0, 0.2337], ["N", 0.1667, 0.1667, 0.2337], ["N", 0.3333, 0.5, 0.2337], ["N", 0.5, 0.8333, 0.2337], ["N", 0.5, 0.3333, 0.2337], ["N", 0.6667, 0.6667, 0.2337], ["N", 0.8333, 1.0, 0.2337], ["N", 0.6667, 0.1667, 0.2337], ["N", 0.8333, 0.5, 0.2337], ["N", 0.0, 0.8333, 0.2337], ["N", 1.0, 0.3333, 0.2337], ["H", 0.3333, 1.0, 0.2553], ["H", 0.1667, 0.1667, 0.2553], ["H", 0.3333, 0.5, 0.2553], ["H", 0.5, 0.8333, 0.2553], ["H", 0.6667, 0.6667, 0.2553], ["H", 0.6667, 0.1667, 0.2553], ["H", 0.8333, 0.5, 0.2553], ["H", 0.0, 0.8333, 0.2553], ["H", 1.0, 0.3333, 0.2553], ["Y", 0.8239, 0.7933, 0.659], ["Y", 0.2012, 0.7283, 0.6807], ["Y", 0.5617, 0.4739, 0.8345], ["O", 0.7225, 0.4046, 0.6924], ["Y", 0.6554, 0.6412, 0.9369], ["O", 0.1992, 0.871, 0.6389], ["Y", 0.9359, 0.6704, 0.8035], ["Y", 0.5358, 0.3311, 0.7683], ["Y", 0.0737, 0.903, 0.7446], ["O", 0.8787, 0.843, 0.8152], ["O", 0.2693, 0.7936, 0.9053], ["O", 0.2069, 0.8645, 0.7167], ["O", 0.9781, 0.9928, 0.6368], ["O", 0.4178, 0.9252, 0.6788], ["O", 0.1691, 0.987, 0.8969], ["O", 0.9311, 0.3503, 0.8552], ["Y", 0.5743, 0.8998, 0.6501], ["O", 0.8272, 0.1798, 0.9065], ["O", 0.1112, 0.2822, 0.7846], ["O", 0.8233, 0.1666, 0.9622], ["O", 0.0865, 0.143, 0.8336], ["O", 0.3588, 0.1824, 0.6322], ["O", 0.9009, 0.3327, 0.6727], ["O", 0.963, 0.6278, 0.6838], ["Y", 0.8049, 0.27, 0.7154], ["O", 0.8783, 0.7468, 0.9086], ["Y", 0.7924, 0.6041, 0.7166], ["O", 0.4124, 0.1539, 0.6847], ["Y", 0.7143, 0.8379, 0.8435], ["O", 0.6761, 0.0397, 0.7287], ["O", 0.1805, 0.5185, 0.9031], ["O", 0.6083, 0.2198, 0.7415], ["O", 0.3322, 0.1737, 0.9577], ["Y", 0.3051, 0.4956, 0.6549], ["Y", 0.7656, 0.308, 0.8228], ["O", 0.2115, 0.4748, 0.8271], ["Y", 0.3257, 0.997, 0.934], ["O", 0.6435, 0.1195, 0.8531], ["Y", 0.9494, 0.1597, 0.6591], ["O", 0.9644, 0.4139, 0.7443], ["O", 0.1629, 0.836, 0.961], ["Nb", 0.3515, 0.6731, 0.9177], ["O", 0.6483, 0.6154, 0.687], ["Nb", 0.8644, 0.4724, 0.6572], ["O", 0.3595, 0.7028, 0.6348], ["O", 0.668, 0.8318, 0.9575], ["O", 0.9876, 0.7001, 0.852], ["Nb", 0.8093, 0.5917, 0.8824], ["O", 0.8283, 0.6462, 0.9621], ["O", 0.3371, 0.6772, 0.9569], ["Nb", 0.2418, 0.3239, 0.8223], ["Nb", 0.363, 0.0359, 0.6513], ["Nb", 0.0559, 0.4219, 0.7774], ["O", 0.9882, 0.5028, 0.8046], ["Y", 0.4739, 0.5898, 0.7152], ["O", 0.6997, 0.9298, 0.8003], ["Y", 0.0008, 0.325, 0.9378], ["O", 0.0209, 0.5253, 0.6333], ["O", 0.5519, 0.6552, 0.8134], ["O", 0.9997, 0.001, 0.9613], ["O", 0.9029, 0.8505, 0.7073], ["O", 0.1775, 0.3508, 0.9624], ["Nb", 0.3335, 0.0019, 0.7961], ["O", 0.5009, 0.0335, 0.6289], ["Y", 0.3208, 0.3426, 0.9337], ["Y", 0.4347, 0.9441, 0.8706], ["O", 0.4937, 0.0015, 0.9613], ["O", 0.5239, 0.835, 0.8996], ["Y", 0.3688, 0.6843, 0.8067], ["O", 0.7056, 0.4797, 0.7997], ["Y", 0.004, 0.6638, 0.9376], ["O", 0.6407, 0.7941, 0.7377], ["O", 0.7119, 0.4201, 0.8556], ["O", 0.6962, 0.6536, 0.8617], ["Y", 0.9324, 0.0719, 0.7956], ["O", 0.3719, 0.4072, 0.6891], ["O", 0.4992, 0.4789, 0.9624], ["O", 0.1365, 0.8658, 0.7897], ["O", 0.5195, 0.0959, 0.9067], ["O", 0.9925, 0.4925, 0.9612], ["O", 0.9118, 0.9737, 0.7557], ["O", 0.9306, 0.1478, 0.7085], ["O", 0.1305, 0.3167, 0.6345], ["Y", 0.9969, 0.9862, 0.9186], ["O", 0.317, 0.7488, 0.8448], ["Y", 0.6365, 0.0558, 0.7743], ["O", 0.8955, 0.9705, 0.8721], ["Y", 0.6527, 0.0058, 0.9348], ["O", 0.537, 0.1636, 0.7987], ["O", 0.2339, 0.5679, 0.7705], ["Y", 0.4267, 0.0353, 0.7193], ["O", 0.3907, 0.3494, 0.7991], ["O", 0.1007, 0.2197, 0.9098], ["O", 0.7749, 0.1009, 0.6318], ["O", 0.9321, 0.525, 0.8974], ["O", 0.318, 0.6288, 0.6925], ["Nb", 0.8042, 0.9589, 0.7188], ["Y", 0.5293, 0.3833, 0.6669], ["O", 0.8373, 0.6343, 0.6343], ["Y", 0.7077, 0.7338, 0.7754], ["O", 0.3502, 0.355, 0.854], ["Y", 0.707, 0.2705, 0.8892], ["O", 0.8444, 0.217, 0.7898], ["O", 0.5942, 0.5284, 0.7461], ["O", 0.668, 0.7939, 0.6303], ["O", 0.7412, 0.9295, 0.6801], ["O", 0.6716, 0.473, 0.9079], ["O", 0.4098, 0.8903, 0.7847], ["O", 0.299, 0.0124, 0.8352], ["O", 0.3203, 0.0891, 0.7609], ["Y", 0.1043, 0.5738, 0.8632], ["O", 0.6918, 0.357, 0.635], ["Y", 0.0819, 0.9382, 0.854], ["Y", 0.9751, 0.1973, 0.8731], ["O", 0.4421, 0.5639, 0.9144], ["O", 0.4728, 0.4822, 0.6333], ["O", 0.8903, 0.7051, 0.7589]]}, "definitions": "The barrier for holes is the channel's valence edge less the insulator's, and that for electrons is the insulator's conduction edge less the channel's. By our own rule, the glass's valence edge passes over one filled level for every 20 anions, which in oxides usually puts it 0.2 to 0.7 eV under the highest, and with nitrogen can put it further. Its conduction edge passes over up to as many empty levels that are spread over fewer than ten atoms.", "run_times": ["r²SCAN and HSE06 on the channel's crystal (4 atoms): 11 s on 16 vCPUs (Intel Xeon).", "melt, quench and vibrations of the glass with PET-MAD, 6 runs (97 atoms): 916 to 1,839 s each on 4 vCPUs (AMD EPYC, Intel Xeon).", "r²SCAN relaxation of the glass in the DFT code, 6 runs (97 atoms): 87 to 740 s each on 16 vCPUs (AMD EPYC, Intel Xeon).", "levels of the glass in the DFT code, once with HSE06 and twice with dielectric-dependent PBE0, 6 runs (97 atoms): 154 to 542 s each on 16 vCPUs (AMD EPYC, Intel Xeon).", "melt and quench of the insulator on the channel with PET-MAD, 10 runs (285 atoms): 639 to 1,618 s each on 16 vCPUs (AMD EPYC, Intel Xeon).", "r²SCAN relaxation of the stack in the DFT code, 10 runs (375 atoms): 324 to 1,164 s each on 16 vCPUs (AMD EPYC, Intel Xeon)."]}